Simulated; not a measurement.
{"formula": "Na2TbMoO4(PO4)", "space_group": "Ibca", "property": "band gap", "method": {"name": "HSE06, without phonons or spin–orbit coupling", "program": "our DFT code"}, "notes": ["Real 4f levels can lie within the gap, and absorb light below it.", "Coordinates of k are in the reciprocal axes of the conventional cell.", "The remaining notes are on the crystal's structure and ground state.", "Tb is calculated as trivalent, with its 4f electrons held in the core, so their moment and levels are left out. Its PAW file is pslibrary's, regenerated with an added f projector that was set by agreement with VASP."], "structure": {"cell": {"a": 6.921, "b": 12.119, "c": 17.91}, "sites": [["Na", "16f", 0.0096, 0.0498, 0.154], ["Tb", "8d", 0.25, 0.3209, 0], ["Mo", "8e", 0, 0.25, 0.3205], ["P", "8d", 0.25, 0.0684, 0], ["O", "16f", 0.0365, 0.1301, 0.7673], ["O", "16f", 0.0757, 0.1471, 0.0077], ["O", "16f", 0.2077, 0.2282, 0.3774], ["O", "16f", 0.238, 0.0072, 0.5687]], "relaxed_in": "r²SCAN", "starting_structure": "a calculated one from the Materials Project"}, "values": {"band_gap_eV": 5.76, "gap_type": "direct", "valence_top_at": "zone-boundary point k = (0, 0, 1)", "conduction_bottom_at": "zone-boundary point k = (0, 0, 1)", "least_direct_gap_eV": 5.76}, "ground_state": {"method": "r²SCAN", "program": "our DFT code", "energy_above_hull_meV_per_atom": 23, "band_gap_eV": 4.65, "magnetic_order_without_4f_moments": "none"}, "notes_on_the_results": {"notes": ["The remaining notes are on the crystal's structure and ground state.", "Tb's filled 4f level can really lie above the anions' bands, and narrow the gap greatly. Tb₂O₃'s measured optical gap is 3.8 eV (quoted by Gillen et al., arXiv:1208.0503), while in our test HSE06 gave 5.1 with Tb's 4f shell frozen."], "on_the_method": {"known_error": "In our tests on 35 oxides of early transition metals to which it gave over 4 eV, HSE06's gap was always wider than the measured one, mostly an edge of absorption, by 1.0 eV on average."}}, "run_times": {"this_property": ["Our DFT code, HSE06 single point with band energies (52 atoms, 16 k-points, bands at 3 k-points): 5.5 min on 32 vCPUs (AMD EPYC)."]}}